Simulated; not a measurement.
{"formula": "SnSe0.9Te0.1", "space_group": "Pnma", "property": "random alloy", "of": {"alloy": "SnSe1-xTex", "x": 0.1}, "method": {"name": "r²SCAN+rVV10 on a special quasirandom cell of 80 atoms, at 0 K and without the entropy of mixing; the gap is HSE06's without spin–orbit coupling, self-consistent on one k-point, plus what a dense mesh adds in the end members, and with degenerate band edges averaged", "program": "Our DFT code, and icet 4.0 for the arrangement", "known_error": "In our tests on 150 semiconductors to which it gave 1 to 4 eV, HSE06 missed the measured gap by 0.3 eV on average, and was up to about 1 eV too narrow in ionic ones."}, "notes": ["A point with no name holds a band edge of an end member, and in the alloy may lie on a valley's slope.", "The cell holds only 4 Te atoms, so it is a rough stand-in for a random alloy, above all for the bowing.", "The distances are means over each shared site's 3 nearest atoms.", "The formation energy is relative to grey Sn, trigonal Se and trigonal Te.", "Coordinates of k are in the reciprocal axes of the conventional cell."], "structure": {"cell": {"a": 11.6, "b": 4.148, "c": 4.612}, "sites": [["Sn", "4c", 0.1178, 0.25, 0.1147], [{"Se": 0.9, "Te": 0.1}, "4c", 0.3537, 0.25, 0.0128]], "relaxed_in": "r²SCAN+rVV10", "starting_structure": "one between the relaxed SnSe and SnTe, both begun in the structure of SnSe, which is a calculated one from the Materials Project"}, "values": {"band_gap_eV": 1.03, "band_gap_with_spin_orbit_eV": 0.99, "gap_type": "indirect", "valence_top_at": "near k = (0, 0, 0.33)", "conduction_bottom_at": "near k = (0, 0.32, 0)", "least_direct_gap_eV": 1.31, "gaps_to_the_conduction_edge_at_other_points_eV": {"Γ": 1.19, "near k = (0, 0.43, 0.1)": 1.29, "near k = (0, 0.3, 0.24)": 1.31}, "bowing_at_this_x_eV": 0.12, "end_members_gaps_in_this_structure_eV": {"SnSe": 1.04, "SnTe": 0.47}, "mixing_energy_meV_per_atom": 4.9, "interaction_parameter_eV_per_shared_site": 0.108, "formation_energy_eV_per_atom": -0.453, "density_g_per_cm3": 6.06, "volume_Å3_per_atom": 27.74, "volume_above_vegards_law_percent": 0.3, "mean_nearest_neighbour_distances_Å": {"Sn–Se": 2.77, "Sn–Te": 2.95}}, "measured": ["Measured on undoped SnSe0.9Te0.1 (alloy, Pnma): band gap 0.76 eV (95% dense, UV-Vis-NIR reflectance)."], "ground_state": {"method": "r²SCAN+rVV10", "program": "our DFT code", "energy_above_hull_meV_per_atom": 5}, "repeats": [{"of": "a random alloy's supercell", "report": ["VASP and our DFT code each calculated the alloy's cell and its end members' again in r²SCAN+rVV10, with the atoms held. The cell had fewer k-points than for its values, whose error the two codes share.", "VASP's mixing energy is 0.1 meV per atom lower, and its forces on the cell differ by up to 0.02 eV/Å.", "On those k-points the cell's gap is 0.86 eV in VASP, and 0.86 in our DFT code. HSE06 wasn't repeated."], "run_times": {"this_calculation": ["Our DFT code, r²SCAN+rVV10 single point with band energies (80 atoms, 1 k-point, bands at 2 k-points): 34 s on 16 vCPUs (AMD EPYC).", "Our DFT code, r²SCAN+rVV10 single point with band energies, 2 runs (8 atoms, bands at 2 k-points): 11 s (192 k-points) and 13 s (168 k-points) on 4 vCPUs (AMD EPYC)."]}}], "notes_on_the_results": {"notes": ["The gap with spin–orbit coupling is HSE06's, less the 0.04 eV that the coupling takes from r²SCAN+rVV10's gap in this cell.", "The bowing is of the gap from near k = (0, 0, 0.33) to near k = (0, 0.32, 0), which is 1.04 eV in SnSe and 1.02 in SnTe.", "The structure is the supercell's average, in SnSe's symmetry, and the atoms lie up to 0.20 Å from its sites. A learned potential took the relaxation's first steps, and DFT finished it."]}, "run_times": {"this_property": ["Our DFT code, r²SCAN+rVV10 single point, 2 runs (8 atoms): 6 s (32 k-points) and 21 s (40 k-points, spin-polarised) on 4 vCPUs (Intel Xeon).", "Our DFT code, r²SCAN+rVV10 relaxation (8 atoms, 40 k-points, 9 steps): 10 s on 4 vCPUs (AMD EPYC).", "Our DFT code, r²SCAN+rVV10 relaxation (8 atoms, 192 k-points, 8 steps): 10 s on 16 vCPUs (AMD EPYC).", "Our DFT code, r²SCAN+rVV10 single point with band energies, 2 runs: 4 s (8 atoms, 48 k-points, bands at 84 k-points) and 3.3 min (80 atoms, 1 k-point, bands at 9 k-points) on 16 vCPUs.", "Our DFT code, r²SCAN+rVV10 single point with band energies, 5 runs (8 atoms): from 7 s (48 k-points, bands at 6 k-points) to 28 s (48 k-points, bands at 37 k-points) on 4 vCPUs (Intel Xeon), summing to 62 s.", "Our DFT code, r²SCAN+rVV10+SOC single point with band energies (8 atoms, 32 k-points, bands at 14 k-points): 5 s on 16 vCPUs (AMD EPYC).", "Our DFT code, r²SCAN+rVV10+SOC single point with band energies, 2 runs (8 atoms, 10 k-points, bands at 8 k-points): 22 to 24 s each on 4 vCPUs (Intel Xeon).", "The learned potential PET-MAD, first guess at the structure, which DFT may not use (8 atoms): 16 s on 4 vCPUs (AMD EPYC).", "Our DFT code, r²SCAN+rVV10 single point, 5 runs (8 atoms): from 6 s (50 k-points, light settings) to 13 s (80 k-points) on 4 vCPUs (AMD EPYC), summing to 49 s.", "Our DFT code, r²SCAN+rVV10 relaxation, 3 runs: from 13 s (8 atoms, 72 k-points, 9 steps) to 2.6 min (80 atoms, 2×2×2 k-mesh, 7 steps) on 16 vCPUs (AMD EPYC), summing to 3.1 min.", "Our DFT code, r²SCAN+rVV10 single point with band energies (8 atoms, 100 k-points, bands at 121 k-points): 9 s on 16 vCPUs (AMD EPYC).", "Our DFT code, r²SCAN+rVV10 single point with band energies, 3 runs (8 atoms, 100 k-points): from 8 s to 11 s (both of those: bands at 10 k-points) on 4 vCPUs (AMD EPYC), summing to 28 s.", "The learned potential PET-MAD, relaxations of the shaken end members, with the choice of their supercell (80 atoms): 45 s on 4 vCPUs (AMD EPYC).", "Our DFT code, HSE06 single point with band energies, 4 runs (8 atoms, bands at 8 k-points): from 34 s to 91 s (both of those: 72 k-points) on 16 vCPUs (Intel Xeon), summing to 3.7 min.", "icet and the learned potential PET-MAD, search for a special quasirandom structure, and its relaxation to start DFT from (80 atoms): 43 s on 4 vCPUs (AMD EPYC).", "Our DFT code, HSE06 single point with unfolded bands (80 atoms, 1 k-point, bands at 5 k-points): 38 min on 32 vCPUs (AMD EPYC).", "Our DFT code, HSE06 single point with unfolded bands (80 atoms, 1 k-point, bands at 2 k-points): 15 min on 60 vCPUs (Intel Xeon).", "Our DFT code, r²SCAN+rVV10+SOC single point with band energies (80 atoms, 1 k-point, bands at 2 k-points): 2.7 min on 16 vCPUs (AMD EPYC).", "Together these used 39 vCPU-hours.", "Of these, the runs added for a random alloy's supercell (methods run: r²SCAN+rVV10, a learned potential, HSE06, r²SCAN+rVV10+SOC) used 39 vCPU-hours.", "A calculation may also rest on runs that weren't added for it.", "Its runs, timed or not, include those on its pure end members."]}}